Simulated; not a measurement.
{"film": "amorphous Al₂O₃", "gas": "Ne", "method": "Plane-wave PAW DFT in VASP 6.6.1, at Γ, in fixed periodic cells with one neutral molecule or atom of the gas. The learned potential PET-MAD-S 1.6, with D3, proposed the sites and paths, and chose the optimiser's steps. Any structure here was then relaxed on r²SCAN+rVV10's own forces, with a cutoff of 400 eV and VASP's standard PAW datasets for most non-metals. Those settings also gave the vibrations, and leave multiple bonds such as N₂'s about 1% too long. Energies are single points at those structures, with more accurate datasets and a cutoff of 600 eV, in r²SCAN+rVV10, rev-vdW-DF2, PBE0-D3(BJ) and r²SCAN. The last lacks long-range dispersion, and any of them may prefer another site or path than the first's. Spin is assumed to be absent. Energies have no zero-point or thermal term, unless they say so.", "cells": "The film is modelled by 6 periodic cells, with no surface, which were chosen from 8 for a low energy and a wide gap. First the learned potential PET-MAD-S 1.6 quenched them from the melt at a median of about 60 K/ps, with springs to keep hot anions from pairing. r²SCAN, in an earlier build of our DFT code, then aged each by keeping whichever of over 100 local disturbances lowered it, and r²SCAN+rVV10 relaxed it to zero stress. This case tried 5 of them, with their atoms relaxed again in VASP.", "check_against_measurements": "This case has no verdict of its own. r²SCAN+rVV10's medians, with zero-point energy, were compared with measurements by marks that were set beforehand. For He, Ne, H₂, O₂, Ar and N₂ in plain, melt-quenched amorphous SiO₂ they're 0.07 eV from silica glass's heats of solution on average, and five bind too strongly. That passes the mark of 0.1 eV, but is 64% of their mean size, so it shows little more than that they're small. SiO₂ of ordinary density that was built by bond switching does the same.", "known_errors": "These are in r²SCAN+rVV10, with percentages of the values' mean size. A case's cells scatter by 0.12 eV (33%) on average, as a standard deviation, so a median of five is itself rough. In cells of 22 films, nearly all of light elements, eight k-points, relaxing at the final settings, or single points in a second code (our DFT code) each moved the value by at most 0.006 eV (under 2%) on average, as did eight copies of the cell with one molecule, in the learned potential. A harder search from another seed found a site more than 0.05 eV lower in 1 of 30 cells, by 0.38 eV (57% of that one).", "film_alone": {"atoms_in_a_cell": {"Al": 44, "O": 66}, "density_g_per_cm3": 3.18, "median_gap_at_Γ_eV": {"r²SCAN+rVV10": 4.31, "rev-vdW-DF2": 3.71, "PBE0-D3(BJ)": 6.23, "r²SCAN": 4.39}}, "definitions": "A cell's energy of solution is that of moving one molecule or atom from the vacuum to the lowest site found in that cell, and is negative where it binds. The gas has to stay whole, with no new covalent bond, though it may bind to a metal's ion, and H₂O, NH₃, HF and H₂ to any cation. The potential relaxed it from dozens of starts in each cell, and r²SCAN+rVV10 from the lowest few of those. A real film also has rare sites that cells so small lack, which could hold the first of a gas more tightly. The gas's vibrations are harmonic, with the film held. One whose force constant is negative or under 0.05 eV/Å² is listed as soft, and is raised to that wherever it's used. The film's strain energy is that of its atoms as they stand, with the gas taken away, minus the relaxed film's. Two of the film's atoms count as bonded up to 0.33 Å beyond their covalent radii's sum, but not a metal to a metal, Si or Ge, nor two cations that only share an edge. A bond is listed as broken or made only if their distance also changes by more than 0.5 Å.", "cells_with_a_value": 5, "median_energy_of_solution_eV": {"r²SCAN+rVV10": 0.14, "rev-vdW-DF2": 0.33, "PBE0-D3(BJ)": 0.31, "r²SCAN": 0.29}, "methods_with_dispersion_agree": {"on_the_sign": true, "spread_eV": 0.19, "as_a_percent_of_r²SCAN+rVV10's": 136}, "r²SCAN+rVV10's_median_with_the_gas's_zero-point_energy_eV": 0.17, "by_cell": {"cell 1": {"energy_above_the_free_gas_eV": {"r²SCAN+rVV10": 0.14, "rev-vdW-DF2": 0.33, "PBE0-D3(BJ)": 0.31, "r²SCAN": 0.29}, "r²SCAN+rVV10": {"zero-point_energy_above_the_free_gas's_eV": 0.03, "gas's_wavenumbers_per_cm": [130, 160, 210], "nearest_contacts_Å": "Ne···O 2.60, Ne···O 2.69, Ne···O 2.71, Ne···O 2.71, Ne···Al 2.74, Ne···O 2.74", "gas's_Bader_charge": -0.05, "from_its_centre_to_the_untouched_film's_nearest_atom_Å": 2.51, "film's_largest_move_Å": "O 0.09", "film's_strain_energy_eV": 0.02, "film's_bonds_changed": "none", "film's_atoms_within_4_Å_of_that_centre": "O -1.57 1.70 -1.19; O -1.34 -0.28 2.31; O 0.42 -2.30 -1.37; O 1.30 0.55 2.31; Al -1.57 0.25 -2.23; O 2.27 -1.50 0.35; Al 1.66 -1.09 1.97; O 2.24 1.41 -1.04; O -2.25 -1.16 -1.41; O 0.65 2.81 0.75; O 0.35 -2.28 1.90; O 0.03 -0.03 -2.99; Al -1.40 -2.04 1.72; Al -0.42 2.95 -0.64; Al 2.97 -0.22 -0.69; Al 1.08 -1.44 -2.76; Al -0.32 0.96 3.15; Al -1.31 -2.87 -1.43; Al 1.60 -3.16 -0.30; Al 2.35 2.68 0.27; O -1.74 -3.16 0.31; O 2.76 -1.03 -2.26; O -1.09 2.52 2.65; O -3.25 -1.45 1.40; Al -2.98 2.49 -0.12; O -3.85 0.90 -0.04"}}, "cell 2": {"energy_above_the_free_gas_eV": {"r²SCAN+rVV10": 0.38, "rev-vdW-DF2": 0.6, "PBE0-D3(BJ)": 0.54, "r²SCAN": 0.52}, "r²SCAN+rVV10": {"zero-point_energy_above_the_free_gas's_eV": 0.04, "gas's_wavenumbers_per_cm": [130, 170, 270], "nearest_contacts_Å": "Ne···Al 2.38, Ne···O 2.47, Ne···O 2.50, Ne···O 2.57, Ne···O 2.61, Ne···O 2.62", "gas's_Bader_charge": -0.05, "from_its_centre_to_the_untouched_film's_nearest_atom_Å": 2.34, "film's_largest_move_Å": "O 0.09", "film's_strain_energy_eV": 0.07, "film's_bonds_changed": "none", "film's_atoms_within_4_Å_of_that_centre": "Al 1.60 1.68 0.55; O 1.62 0.40 1.81; O -1.39 -2.02 0.47; O -1.23 -0.33 -2.23; O -2.14 1.46 0.32; O 1.95 1.30 -1.17; Al -1.42 -1.89 -1.31; Al -2.39 0.77 -1.30; O 2.59 -1.30 -0.16; O 0.38 2.91 0.55; O 1.04 -2.47 1.35; O 0.22 -2.75 -1.50; Al 2.39 -1.24 1.65; Al 2.78 -0.27 -1.56; O 1.63 -0.80 -2.81; Al -0.65 -2.65 1.94; Al -1.30 3.08 -0.15; O -1.57 2.36 -1.82; Al 1.69 -2.95 -0.27; O -3.16 -1.19 -0.84; O -1.00 -1.30 3.41; Al 1.80 2.18 -2.71; Al -3.14 -2.31 0.64"}}, "cell 3": {"energy_above_the_free_gas_eV": {"r²SCAN+rVV10": 0.07, "rev-vdW-DF2": 0.26, "PBE0-D3(BJ)": 0.21, "r²SCAN": 0.21}, "r²SCAN+rVV10": {"zero-point_energy_above_the_free_gas's_eV": 0.03, "gas's_wavenumbers_per_cm": [120, 160, 170], "nearest_contacts_Å": "Ne···Al 2.62, Ne···O 2.62, Ne···O 2.70, Ne···O 2.71, Ne···Al 2.71, Ne···O 2.75", "gas's_Bader_charge": -0.05, "from_its_centre_to_the_untouched_film's_nearest_atom_Å": 2.49, "film's_largest_move_Å": "O 0.14", "film's_strain_energy_eV": 0.03, "film's_bonds_changed": "none", "film's_atoms_within_4_Å_of_that_centre": "Al -1.37 1.36 1.76; O 1.63 1.40 -1.50; O 1.87 -1.64 1.04; O -2.27 -1.29 -0.72; Al 1.03 -2.48 -0.42; O -1.32 2.39 0.32; O -1.70 -0.29 2.32; O 0.16 1.26 2.62; O 0.24 -2.16 -2.05; Al -1.38 -1.44 -2.22; O -0.50 -2.96 0.41; O 2.53 -1.38 -1.36; Al 2.33 0.09 -2.31; O 1.20 3.01 0.86; Al 2.13 2.70 -0.55; Al -2.30 -2.57 0.59; Al -2.50 2.31 -1.05; O -1.41 2.21 -2.46; O -1.47 -0.14 -3.33; Al 3.40 -1.38 0.16; Al 1.56 2.29 2.45; Al -0.34 -0.11 3.79; Al -0.20 1.13 -3.66; O -3.66 1.17 -0.39; O 1.22 -0.06 -3.70; Al 1.95 -2.09 2.78"}}, "cell 4": {"energy_above_the_free_gas_eV": {"r²SCAN+rVV10": 0.0, "rev-vdW-DF2": 0.17, "PBE0-D3(BJ)": 0.15, "r²SCAN": 0.14}, "r²SCAN+rVV10": {"zero-point_energy_above_the_free_gas's_eV": 0.03, "gas's_wavenumbers_per_cm": [120, 140, 170], "nearest_contacts_Å": "Ne···O 2.65, Ne···O 2.67, Ne···O 2.75, Ne···O 2.80, Ne···O 2.90, Ne···O 2.93", "gas's_Bader_charge": -0.04, "from_its_centre_to_the_untouched_film's_nearest_atom_Å": 2.58, "film's_largest_move_Å": "O 0.07", "film's_strain_energy_eV": 0.01, "film's_bonds_changed": "none", "film's_atoms_within_4_Å_of_that_centre": "O 0.51 2.30 1.20; O -0.97 0.47 -2.44; O -2.11 -1.53 0.89; O 2.27 -1.38 -0.87; O -0.27 -2.14 -1.95; O 0.51 -2.75 0.87; Al 1.00 -2.63 -0.83; O 1.96 -0.43 2.14; Al 2.85 -0.60 0.61; Al 1.81 1.39 2.10; O -0.86 -0.92 2.83; O 2.84 1.14 0.56; O -2.07 1.54 1.76; Al -2.38 -0.19 2.05; Al -2.66 0.40 -1.77; Al -0.90 -2.46 1.91; Al -0.72 2.34 2.48; Al 0.49 3.47 -0.05; O 2.76 1.01 -2.10; Al -0.65 2.13 -2.93; Al -0.53 -1.09 -3.55; O -3.17 1.84 -0.87; O 0.42 1.42 3.47; O 0.09 3.31 -1.82; O -3.48 -1.14 -1.35; O 1.43 -0.48 -3.62; Al 2.94 -0.89 -2.46; Al 3.24 2.14 -0.79"}}, "cell 5": {"energy_above_the_free_gas_eV": {"r²SCAN+rVV10": 0.21, "rev-vdW-DF2": 0.38, "PBE0-D3(BJ)": 0.39, "r²SCAN": 0.36}, "r²SCAN+rVV10": {"zero-point_energy_above_the_free_gas's_eV": 0.03, "gas's_wavenumbers_per_cm": [140, 180, 220], "nearest_contacts_Å": "Ne···O 2.57, Ne···O 2.60, Ne···O 2.63, Ne···O 2.63, Ne···O 2.78, Ne···O 2.79", "gas's_Bader_charge": -0.05, "from_its_centre_to_the_untouched_film's_nearest_atom_Å": 2.51, "film's_largest_move_Å": "O 0.08", "film's_strain_energy_eV": 0.04, "film's_bonds_changed": "none", "film's_atoms_within_4_Å_of_that_centre": "O -0.47 -2.19 1.25; O -1.48 -0.89 -1.94; O 0.14 2.19 1.43; O 1.71 1.78 -0.91; O -2.58 -0.86 0.57; O 2.53 -1.11 -0.36; Al 2.40 0.21 -1.49; O 1.11 -0.02 2.62; Al -2.70 -0.07 -0.98; Al -0.04 -1.28 2.65; O -0.33 1.57 -2.54; Al -0.22 -0.10 -3.02; Al -1.57 2.57 0.66; O -2.50 1.66 -0.74; O 1.40 -0.72 -2.66; Al 1.84 2.44 0.77; O 0.44 -2.83 -1.42; Al 0.54 -3.25 0.27; Al 0.46 2.88 -1.76; O -1.39 -0.21 3.14; Al 0.04 1.49 3.13; Al -1.05 -2.56 -2.29; Al -3.01 -0.03 2.11; O -2.63 1.70 1.93; Al -2.31 -2.55 1.37; O -0.88 3.59 -0.77; O 3.16 1.50 1.57; Al 3.23 -1.98 0.91; Al 1.97 -2.50 -2.41"}}}, "run_times": ["r²SCAN+rVV10 relaxation and vibrations of the free gas, in VASP (1 atoms): 50 s on 16 vCPUs (AMD EPYC).", "single points in r²SCAN+rVV10, then rev-vdW-DF2, then r²SCAN, then PBE0-D3(BJ), in VASP, 16 runs (1 to 111 atoms): 209 to 1,920 s each on 16 vCPUs (AMD EPYC, Intel Xeon).", "r²SCAN+rVV10 relaxation of the film alone, in VASP, 10 runs (110 atoms): 95 to 415 s each on 16 vCPUs (AMD EPYC, Intel Xeon).", "the search for sites and paths with the learned potential PET-MAD-S 1.6, 5 runs (111 atoms): 3,172 to 4,577 s each on 16 vCPUs (AMD EPYC).", "r²SCAN+rVV10 relaxation of the gas at a site, in VASP, 14 runs (111 atoms): 106 to 330 s each on 16 vCPUs (AMD EPYC, Intel Xeon).", "r²SCAN+rVV10 search for the saddle at a top, in VASP, 16 runs (111 atoms): 228 to 3,669 s each on 16 vCPUs (AMD EPYC, Intel Xeon).", "r²SCAN+rVV10 relaxations from both sides of the highest top, in VASP, 5 runs (111 atoms): 748 to 1,689 s each on 16 vCPUs (AMD EPYC, Intel Xeon).", "single points in r²SCAN+rVV10, in VASP, 10 runs (110 atoms): 176 to 299 s each on 16 vCPUs (AMD EPYC).", "r²SCAN+rVV10 vibrations of the gas in the held film, in VASP, 10 runs (111 atoms): 250 to 494 s each on 16 vCPUs (AMD EPYC, Intel Xeon)."]}